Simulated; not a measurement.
{"property": "core-level binding energies and their shifts (XPS)", "surface": "Mo(110), with half a layer of O in threefold hollows (2×1)", "species": "GaMe3 (trimethylgallium), adsorbed whole. 1 of its C is bonded to 1 Mo of the surface; its Ga is bonded to 1 O of the surface; 1 of its H is bonded to 1 Mo of the surface.", "structure_from": "r²SCAN+rVV10 in our DFT code relaxed it, after a search with a learned potential. It's the lowest structure found in which the adsorbate stays whole, but the search also met a lower product of a reaction. In that functional it lies at -0.92 eV from the clean slab and the free adsorbate.", "series": ["Core levels after adsorption of the compounds MMe3 on Mo(110), with half a layer of O in threefold hollows (2×1), changing the central atom M", "Core levels after adsorption of GaMe3 on metals with adsorbed O, changing the metal, with its usual cover of O", "Core levels after adsorption of GaMe3 on the metals, nitrides and oxides that meet in selective deposition, changing the surface"], "slab": "The slab was cut from the bulk crystal, with 4 atomic layers. The lowest 2 are held at the bulk's places. Here its cell has 64 Mo, 8 O, Ga, 3 C and 9 H in all, on 1.12 nm², which makes 0.89 of the added species per nm². The pattern of O is borrowed from W(110).", "definition": "A binding energy is the energy that takes one electron out of that atom's core shell, with the other electrons relaxed and the nuclei held, as in the main line of an X-ray photoelectron spectrum (XPS). It counts from the Fermi level. For a shift from a gas, the clean face's work function is added. A shift is this line less the other, so that a positive one is a higher binding energy. Its initial-state part is the change in the depth of the shell's Kohn–Sham level without a hole, and its final-state part is the rest, which is negative where the hole is better screened. Satellites, multiplets and vibrations are left out.", "method": "Plane-wave PAW DFT in VASP 6.6.1, in r²SCAN, RPBE and PBEsol, all on that one structure, with a cutoff of 450 eV, real-space projectors, Gaussian smearing of 0.15 eV, a Γ-centred 3×3 mesh, and the Coulomb kernel cut off across the vacuum. The PAW files are Mo_sv, O, Ga_d, C and H. Each energy is the difference of two self-consistent total energies, with and without the hole (ΔSCF). The hole is spherical and has no spin, and the rest of the core is frozen. The runs have no spin. The electron goes to the Fermi level. Our own classical correction, for a charge and its mirror image with the calculated dipole, takes out the repulsion of the hole's periodic images. Charges are Bader's, from critic2, and count the hole's own. They're only a rough guide to a shift, since a hole makes its atom's basin swell, and the border between two atoms of one element moves easily. So a species' gain of Bader electrons overstates what the hole draws from the slab, most of all where its atom is bonded to the surface. A bond here is a distance within about 0.4 Å of the sum of two covalent radii.", "scale": "The calculation gives only differences, so each functional is made to match one measured line of each element, which no shift depends on: Ga 2p3/2 at 1116.4 eV from the Fermi level in gallium (as given by the X-Ray Data Booklet); C 1s at 290.84 eV in CH4 gas (as given by Wang and Chong, 2025); Mo 3d5/2 at 227.9 eV from the Fermi level in molybdenum (as given by the X-Ray Data Booklet); O 1s at 539.9 eV in H2O gas (as given by Ozaki et al., 2016).", "known_errors": "Our lab check was on faces of metals, clean and with atoms or small molecules. r²SCAN missed 19 measured shifts of the substrate's own top atoms by 0.07 eV on average, or 20% of their mean size (RPBE by 0.06 eV and PBEsol by 0.06 eV), and by 0.1 at most, and had the right sign in 15 of the 15 of 0.2 eV or more. It missed 34 binding energies by 0.20 eV on average, or 0.05% (RPBE by 0.26 eV and PBEsol by 0.27 eV), and by 0.7 at most. In a change of those from one species or surface to another it missed by 0.29 eV, or 23% of the changes' mean size. That met our own marks. It had no case like this one, with such a species on this sort of substrate, so these values' errors may be larger. The scale of Ga is set in a metallic crystal, and carries over to other materials less well. On such scales r²SCAN's binding energies of gases were off from measurements by -0.1 to +0.1 eV for Sn, -1.2 to -0.3 eV for Ti, -1.1 to -0.3 eV for Cr, +0.3 to +0.4 eV for Fe and +0.2 to +0.9 eV for Co (at most 0.3%), and no other element was tested. A distance between such a line and another element's has that error too, and shifts between like compounds should be surer. On the molecules by which we chose the PAW files, r²SCAN's shifts differed on average from those of all-electron PySCF, whose whole core relaxes, by 0.04 eV for Ga (2%; 4 molecules; 0.29 eV in the final-state part alone), 0.05 eV for C (1%; 10 molecules; 0.03 eV in the final-state part alone), 0.17 eV for Mo (3%; 4 molecules; 0.04 eV in the final-state part alone) and 0.03 eV for O (2%; 8 molecules; 0.05 eV in the final-state part alone). In tests on Al, Cu or Ru, a line moved by 0.02 eV on average and 0.07 at most with the holes twice as far apart, at the same coverage (6 holes, in PBEsol); by 0.01 eV on average and 0.02 at most with a finer k-mesh (6 holes, in PBEsol); by 0.04 eV on average and 0.14 at most with a cutoff of 600 eV and exact projectors (6 holes, in r²SCAN). At the top of a tall species the holes' distance moved one by 0.11 eV. No thicker slab of a metal was tested. No shift of a surface species from a free molecule was checked against measurements, and such a one also has the error of the face's vacuum level. The lines are for this coverage, and include the field of the species in the other cells. In three PBEsol tests outside metals, a quarter of the coverage moved a line by 0.14 to 0.37 eV, or 14 to 27% of the species' change to the vacuum level. A line also depends on its structure: bonds 0.02 Å shorter moved one molecule's Hf 4f by 0.22 eV.", "substrate": {"about": "Its own lines are of a hole in a supercell of 64 atoms of the bulk crystal, at the slab's calculated lattice. The scales' crystals have lattices of their own, so even a pure metal's line can differ a little from the one that sets its scale.", "binding_energy_eV": {"Mo 3d5/2": {"r²SCAN": 227.9, "RPBE": 227.9, "PBEsol": 227.9}}, "clean_face's_work_function_eV": {"r²SCAN": 5.09, "RPBE": 4.9, "PBEsol": 5.16}, "work_function_with_the_species_in_r²SCAN_eV": 4.72}, "lines": [{"line": "Ga 2p3/2", "atom": "Ga1", "which_is": "Ga in GaMe3, bonded to 3 C, and to O of the surface", "atoms_like_it_with_itself": 1, "bond_lengths_ang": {"C": [1.95, 1.97, 2.14], "surface O": [2.04]}, "height_over_the_clean_face's_outermost_heavy_atom_ang": 1.8, "binding_energy_eV": {"r²SCAN": 1116.6, "RPBE": 1116.54, "PBEsol": 1116.46}, "shifts": [{"from": "free GaMe3's Ga bonded to 3 C", "eV": {"r²SCAN": -1.46, "RPBE": -1.56, "PBEsol": -1.46}, "initial-state_part_in_r²SCAN_eV": 0.66, "final-state_part_in_r²SCAN_eV": -2.12}], "in_r²SCAN": {"bader_charge_without_and_with_the_hole_e": [1.36, 1.63], "species'_gain_of_bader_electrons_with_the_hole": 0.43, "correction_for_the_hole's_images_already_included_eV": -0.07}}, {"line": "C 1s", "atom": "C2", "which_is": "C in GaMe3, bonded to 3 H and Ga, and to Mo of the surface", "atoms_like_it_with_itself": 1, "bond_lengths_ang": {"H": [1.09, 1.1, 1.13], "Ga": [2.14], "surface Mo": [2.43]}, "height_over_the_clean_face's_outermost_heavy_atom_ang": 1.4, "binding_energy_eV": {"r²SCAN": 283.33, "RPBE": 283.39, "PBEsol": 283.43}, "shifts": [{"from": "free GaMe3's C bonded to 3 H and Ga", "eV": {"r²SCAN": -1.15, "RPBE": -1.26, "PBEsol": -1.09}, "initial-state_part_in_r²SCAN_eV": 1.72, "final-state_part_in_r²SCAN_eV": -2.87}], "in_r²SCAN": {"bader_charge_without_and_with_the_hole_e": [-0.55, -1.26], "species'_gain_of_bader_electrons_with_the_hole": 0.47, "correction_for_the_hole's_images_already_included_eV": -0.04}}, {"line": "C 1s", "atom": "C3", "which_is": "C in GaMe3, bonded to 3 H and Ga", "atoms_like_it_with_itself": 2, "bond_lengths_ang": {"H": [1.09, 1.09, 1.09], "Ga": [1.95]}, "height_over_the_clean_face's_outermost_heavy_atom_ang": 2.8, "binding_energy_eV": {"r²SCAN": 283.38, "RPBE": 283.49, "PBEsol": 283.45}, "shifts": [{"from": "free GaMe3's C bonded to 3 H and Ga", "eV": {"r²SCAN": -1.11, "RPBE": -1.16, "PBEsol": -1.07}, "initial-state_part_in_r²SCAN_eV": 0.55, "final-state_part_in_r²SCAN_eV": -1.66}], "in_r²SCAN": {"bader_charge_without_and_with_the_hole_e": [-0.36, -1.21], "species'_gain_of_bader_electrons_with_the_hole": 0.3, "range_of_the_like_atoms'_initial-state_shifts_from_this_one_eV": [0.0, 0.12], "correction_for_the_hole's_images_already_included_eV": -0.22}}, {"line": "Mo 3d5/2", "atom": "Mo4", "which_is": "surface Mo bonded to H, O and 10 Mo, and to C of the species", "atoms_like_it_with_itself": 1, "bond_lengths_ang": {"H": [2.07], "O": [2.12], "Mo": "2.62 to 3.28", "species C": [2.43]}, "height_over_the_clean_face's_outermost_heavy_atom_ang": -1.0, "binding_energy_eV": {"r²SCAN": 228.19, "RPBE": 228.13, "PBEsol": 228.14}, "shifts": [{"from": "the substrate's own line", "eV": {"r²SCAN": 0.29, "RPBE": 0.24, "PBEsol": 0.24}, "initial-state_part_in_r²SCAN_eV": 0.46, "final-state_part_in_r²SCAN_eV": -0.17}], "in_r²SCAN": {"bader_charge_without_and_with_the_hole_e": [0.52, 0.08], "correction_for_the_hole's_images_already_included_eV": 0.0}}, {"line": "O 1s", "atom": "O5", "which_is": "surface O bonded to 3 Mo, and to Ga of the species", "atoms_like_it_with_itself": 1, "bond_lengths_ang": {"Mo": [2.08, 2.1, 2.11], "species Ga": [2.04]}, "height_over_the_clean_face's_outermost_heavy_atom_ang": 0.1, "binding_energy_eV": {"r²SCAN": 530.58, "RPBE": 530.61, "PBEsol": 530.84}, "in_r²SCAN": {"bader_charge_without_and_with_the_hole_e": [-1.2, -0.81], "correction_for_the_hole's_images_already_included_eV": 0.0}}], "agreement_of_the_functionals": {"shifts_whose_sign_they_agree_on": 4, "shifts_whose_sign_they_disagree_on": 0, "their_mean_span": "0.11 eV, or 11% of the shifts' mean size"}, "clean_face's_top_atoms'_binding_energies_in_r²SCAN_eV": ["O bonded to 3 Mo, 0.0 Å deep: 530.12", "Mo bonded to 2 O and 10 Mo, 1.1 Å deep: 228.29", "Mo bonded to O and 10 Mo, 1.2 Å deep: 228.05", "Mo bonded to 14 Mo, 3.4 Å deep: 228.01"], "structure": {"about": "In Å, with z along the outward normal. The atoms with lines are numbered, and the rest of the species and the slab's nearest atoms follow.", "cell_ang": [[10.891, 0.0, 0.0], [-3.63, 10.268, 0.0], [0.0, 0.0, 22.0]], "atoms": ["Ga1 0.00 0.00 0.00", "C2 -1.75 1.16 -0.40", "C3 1.29 1.05 1.03", "Mo4 -1.28 1.39 -2.77", "O5 1.03 -0.25 -1.75", "H 0.93 1.20 2.05", "H 1.46 2.02 0.57", "H 2.24 0.51 1.09", "C -0.63 -1.81 0.45", "H 0.18 -2.53 0.29", "H -1.51 -2.14 -0.11", "H -0.89 -1.83 1.51", "H -2.58 0.53 -0.08", "H -1.44 1.82 0.43", "H -2.23 1.97 -1.03", "Mo 2.47 -1.21 -2.91", "Mo 1.58 1.38 -2.95", "Mo -0.40 -1.12 -3.03", "O 0.30 2.39 -1.77", "Mo -3.89 1.34 -2.95", "O -4.41 -0.29 -1.82", "O -3.49 -2.85 -1.82", "O -1.69 7.44 -1.80", "Mo -2.17 4.04 -3.02", "Mo -2.08 0.13 -5.18", "Mo -0.25 2.68 -5.14", "Mo -2.98 -1.23 -2.94", "O -5.29 2.29 -1.82", "Mo -2.97 2.67 -5.17", "Mo 0.68 3.94 -2.96", "Mo 0.63 0.13 -5.13", "Mo -5.68 6.48 -2.93", "O -0.75 4.87 -1.83", "Mo -3.09 6.59 -2.98"]}, "run_times": ["the ground state of a slab in VASP, in PBEsol and then RPBE and then r²SCAN (85 atoms): 2,566 s on 16 vCPUs (AMD EPYC).", "a core hole of a slab in VASP, in PBEsol and then RPBE and then r²SCAN, 5 runs (85 atoms): 2,649 to 4,195 s each on 16 vCPUs (AMD EPYC, Intel Xeon)."]}